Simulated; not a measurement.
{"property": "adsorption energy", "adsorbate": "CH2F2", "adsorbate_name": "difluoromethane", "adsorbate_formula": "CH2F2", "surface": "bare TiN(100)", "series": ["Adsorption of the fluoromethanes on bare TiN(100), changing the number of F", "Adsorption of compounds of C on bare TiN(100), changing the ligands", "Adsorption of CH2F2 on the metals, nitrides and oxides that meet in selective deposition, changing the surface"], "definition": "The energy of the slab with one adsorbate, less those of the relaxed clean slab and the free adsorbate, so that a negative one means binding. It has no zero-point, thermal or spin–orbit term.", "method": "Plane-wave PAW DFT, with a dipole correction and Gaussian smearing of 0.2 eV, extrapolated to none. r²SCAN+rVV10 relaxed the slabs at a cutoff of 570 eV with a shifted 2×2 mesh, and their energies are single points with a Γ-centred 3×3 mesh. rev-vdW-DF2 and vdW-DF2 each relaxed the lowest structure and its references again, with no search of its own (so a looser form may be lower in it) and with the slab scaled to its own lattice, at 510 eV (570 for vdW-DF2). The free adsorbate is in a box, at Γ with 0.01 eV of smearing. The DFT code's cutoffs are the middle of a smooth edge, and its single points have its search for lower electronic states. The slab's runs have no spin.", "slab": "The slab was cut from the bulk crystal, with 4 atomic layers. The lowest 2 are held at the bulk's places. Its cell has 52 Ti and 52 N, and one adsorbate on one side, which is 0.86 per nm².", "search": "The learned potential PET-MAD with D3 and another learned potential proposed poses from 208 starts and 48 further moves. DFT took a few steps in 10 trials, and went on to relax 4. The search was for the whole molecule, and didn't look for its reactions, whose products may lie much lower. Starts were put in contact, so a barrier may lie between the gas and a structure here.", "known_errors": "Against 5 measured energies of small molecules on RuO₂, IrO₂ and TiN, r²SCAN+rVV10 failed our check. It missed them by 0.47 eV on average (41% of their mean), mostly binding too strongly. The other methods' errors in the energies were 31% in rev-vdW-DF2, 17% in vdW-DF2 and 36% in RPBE. None of those adsorbates had F. Against the RPA on its own structures, on Cu, Ru, Mo and TiN, r²SCAN+rVV10 bound molecules more strongly by 0.42 eV on average (44%, in 38 cases), and atoms and radicals by 0.45 eV (12%, in 17). rev-vdW-DF2 did so by 21% and 13%. In 70 random cases, two searches that were at least as thorough as this one differed by over 0.05 eV in five (by up to 1.2 eV, or about 50%), and in a sixth only one of them found a minimum with the molecule whole. So a lower structure is missed in a few per cent or more. In 25 cases, 1.3 to 2 times the area moved the energy by 0.02 eV on average (1%), and 0.19 at most. On ten metallic faces two more held layers moved CO's and O's energies by 0.06 eV on average (2%), and by 0.13 at most. ", "doubts": ["Some of these results are doubtful; see the notes after them."], "adsorption_energy_eV": {"r²SCAN+rVV10": -0.51, "rev-vdW-DF2": -0.36, "vdW-DF2": -0.37}, "agreement": "The 3 functionals agree on the sign. They span 0.15 eV, or 29% of r²SCAN+rVV10's value.", "log10_of_the_desorption_rate_per_s": {"about": "Only an estimate, which takes the binding energy for the barrier. Its prefactor of 1e16 per second is assumed, and could be off by two or three powers of ten. Each 0.1 eV of error in the energy is about another, and r²SCAN+rVV10 mostly binds too strongly, so the true rate is probably higher, and may lie outside the range. A reaction may come first.", "150 °C": {"r²SCAN+rVV10": 10, "range_over_the_functionals": [10, 12]}, "300 °C": {"r²SCAN+rVV10": 12, "range_over_the_functionals": [12, 13]}}, "in_r²SCAN+rVV10": {"geometry": {"about": "A bond here is a distance within 0.4 Å of the sum of two covalent radii, or 0.3 Å with H.", "binding": "2 of its F are each bonded to 1 Ti of the surface.", "bonds_to_the_surface": {"adsorbate F (which had bonds to 1 C) to surface Ti (which had 5 N among its neighbours)": {"ang": [2.54, 2.54], "bond_index_ICOBI": [0.08, 0.08]}}, "height_of_its_lowest_F_over_the_outermost_N_and_Ti_ang": 2.45, "its_most_changed_bonds_free_and_adsorbed_ang": {"C–F": [[1.359, 1.372], [1.36, 1.372]], "C–H": [[1.092, 1.089], [1.092, 1.089]]}, "largest_move_in_the_slab_but_for_H_ang": {"N": 0.03}, "shortest_distance_to_its_periodic_images_ang": 8.78}, "parts_of_the_energy_eV": {"straining_the_slab": 0.02, "straining_the_adsorbate": 0.01, "joining_the_two_in_those_shapes": -0.54}, "rVV10's_term_within_the_whole_eV": -0.22, "bader_charges_e": {"net_on_the_adsorbate's_atoms": -0.05, "at_its_closest_bonds_before_and_after": {"adsorbate F (which had bonds to 1 C)": [-0.67, -0.69], "surface Ti (which had 5 N among its neighbours)": [1.84, 1.86]}}, "dipole_of_the_free_adsorbate_debye": 1.88, "work_function_clean_and_covered_eV": [2.78, 2.23], "d_band_centre_of_the_clean_site_from_the_fermi_level_eV": {"Ti": 0.83}, "vibrations": {"about": "Harmonic and unscaled. The slab is fixed but for atoms bonded to the adsorbate (unless 6.5 or more times as heavy as their partner), so some modes are partly the slab's. The zero-point change is with all of it fixed. The adsorbed list has only modes with over 12% of their kinetic energy on the adsorbate. Modes against the surface are rough, and those under 100 cm⁻¹ aren't listed.", "free_per_cm": [3103, 3029, 1525, 1446, 1267, 1182, 1109, 1067, 528], "adsorbed_per_cm": [3149, 3059, 1480, 1443, 1271, 1157, 1074, 1003, 514, 192, 149, 110], "change_of_zero_point_energy_on_adsorption_eV": 0.03}, "other_relaxed_structures": [{"binding": "1 of its F is bonded to 1 Ti of the surface.", "closest_bonds": ["adsorbate F (which had bonds to 1 C) to surface Ti (which had 5 N among its neighbours), 2.38 Å"], "energy_from_the_same_zero_eV": -0.42}], "structure": {"about": "In Å, from the slab's nearest atom, with z along the outward normal.", "cell_ang": [[10.77, 0.0, 0.0], [0.0, 10.77, 0.0], [0.0, 0.0, 23.0]], "adsorbate": ["C -0.91 1.33 3.02", "H -0.33 2.19 2.67", "H -0.98 1.21 4.10", "F -0.33 0.19 2.51", "F -2.18 1.43 2.51"], "nearest_atoms_of_the_slab": ["Ti 0.00 0.00 0.00", "Ti -2.49 1.66 0.00", "N -0.41 2.08 0.13", "N -2.07 -0.42 0.10", "N 0.42 -2.07 0.13", "N -4.56 1.24 0.13", "Ti 1.67 2.49 -0.03", "Ti -0.83 4.15 -0.03", "N 2.08 0.42 0.13", "N -2.90 3.74 0.13", "N 1.25 4.56 0.14"]}}, "as_the_other_functionals_relaxed_it": {"rev-vdW-DF2": {"lattice_longer_by_percent": 0.1, "binding": "Its F is near enough to the surface's Ti for a long or partial bond.", "distance_from_its_F_to_Ti_ang": 2.63}, "vdW-DF2": {"lattice_longer_by_percent": 2.5, "binding": "Its F is near enough to the surface's Ti for a long or partial bond.", "distance_from_its_F_to_Ti_ang": 2.71}}, "orbital_levels_from_the_vacuum_eV": {"about": "An empty level within 1.2 eV of the vacuum is left out.", "r²SCAN+rVV10": {"free_adsorbate": {"highest_filled": -8.54}}}, "notes_on_the_results": {"doubts": ["In r²SCAN+rVV10, the DFT code gave the warning density_in_vacuum for the slab with the adsorbate.", "In rev-vdW-DF2, the DFT code gave the warning density_in_vacuum for the slab with the adsorbate.", "In vdW-DF2, the DFT code gave the warning density_in_vacuum for the slab with the adsorbate."]}, "runs_below": "They are those on the slab with its adsorbate, and any that ran out of memory. The references' had like inputs, and are left out with their warnings. The first steps were stopped after six on purpose, which the DFT code can call a failure.", "run_times": ["relaxations with a learned potential, and not DFT (109 atoms): 23 s on one shared H100.", "search for poses with the learned potential PET-MAD-S 1.6.0 and D3 (109 atoms): 782 s on 16 vCPUs (Intel Xeon).", "r²SCAN+rVV10 first steps from several poses in the DFT code, 3 runs (109 atoms): 557 to 789 s each on 8 vCPUs (AMD EPYC).", "r²SCAN+rVV10 relaxation, 2 runs (109 atoms): 128 to 239 s each on 8 vCPUs (AMD EPYC, Intel Xeon).", "r²SCAN+rVV10 forces at displaced structures, for vibrations, in the DFT code (109 atoms): 2,216 s on 8 vCPUs (AMD EPYC).", "run in the DFT code that needed more memory: 388 s on 8 vCPUs (AMD EPYC).", "r²SCAN+rVV10 single point (109 atoms): 369 s on 16 vCPUs (AMD EPYC).", "r²SCAN+rVV10 single point (109 atoms): 359 s on 8 vCPUs (AMD EPYC).", "rev-vdW-DF2 relaxation (109 atoms): 160 s on 8 vCPUs (AMD EPYC).", "rev-vdW-DF2 single point (109 atoms): 91 s on 8 vCPUs (AMD EPYC).", "vdW-DF2 relaxation (109 atoms): 154 s on 8 vCPUs (AMD EPYC).", "vdW-DF2 single point (109 atoms): 145 s on 8 vCPUs (AMD EPYC)."]}